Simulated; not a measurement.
{"material": "amorphous In₅₁Zn₂₈Ga₂₁ oxide", "family": "amorphous oxide semiconductors", "design": {"base": "In", "second": "Ga", "second_percent": 21, "third": "Zn", "third_percent": 28, "fourth": null, "fourth_percent": 0}, "nominal_atomic_percent": {"Ga": 8.9, "In": 21.61, "O": 57.63, "Zn": 11.86}, "method": "One cell of this glass, which learned potentials quenched from the melt and DFT then relaxed. One cell's values scatter about the glass's. Springs kept the hot anions from pairing. So fast a quench leaves more disorder than a real glass has, and the composition may really crystallise or unmix. VASP then calculated the cells in r²SCAN+rVV10 at one k-point, without spin. A cell counts as relaxed if no force is over 0.15 eV/Å. A learned potential proposes how the ions follow a strain or a field, and directions in which it slides are pinned. That can leave one cell's modulus a fifth too high. The moduli are Voigt's averages, an upper bound. Neighbours are counted within 1.32 times the cation's usual distance to its three nearest anions, and their means are over the cations. The mean bond length averages each kind of bond's median. The formation energy is from the elements' crystals and molecules, whose runs had their own cutoff and k-meshes, with no correction. The electrons' responses are plain r²SCAN's. The spectrum is of independent electrons on a finer mesh, with the empty bands raised by HSE06's shift. Tauc's line is fitted where α is 30,000 to 200,000 per cm, and no gap is given where it ends well below the cells' lowest transitions. The index is at 633 nm, from ε∞ in a finite field, with that spectrum's dispersion.", "check_against_measurements": {"summary": "Against measurements on dense films and bulk glasses of oxides and oxynitrides, this method's mean error, and its root-mean-square error in a change, were: density 1% low and 5% (45 cases); Young's modulus 18% low and 21% (29 cases); index 1% high and 3% (34 cases); dielectric constant κ 3% low and 37% (76 cases); Tauc gap 13% low and 23% (31 cases, and 1 with no value). Over amorphous materials of all sorts, they were 1% high and 2% for 50 bond lengths, and 1% high and 13% for 53 coordination numbers. No formation energy or thermal conductivity was compared.", "properties": {"density": {"bar": "met", "least_change_taken_as_resolved": "12%"}, "Young's modulus": {"bar": "missed, with an error in a change of 21% (23% among films), against a bar of 11% and 64% for predicting no change", "least_change_taken_as_resolved": "26%"}, "refractive index": {"bar": "missed, with an error in a change of 4.1% among films, against a bar of 3.5% and 19% for predicting no change", "least_change_taken_as_resolved": "7%"}, "dielectric constant κ": {"bar": "missed, with an error in a change of 37% (45% among films), against a bar of 15% and 90% for predicting no change", "least_change_taken_as_resolved": "57%"}, "mean bond length": {"bar": "missed, with an error in a change of 2.7% among films, against a bar of 2% and 22% for predicting no change", "least_change_taken_as_resolved": "4%"}, "mean coordination number": {"bar": "missed, with an error in a change of 13% (15% among films), against a bar of 10% and 69% for predicting no change", "least_change_taken_as_resolved": "17%"}}}, "atoms_in_the_cell": {"Ga": 9, "In": 21, "O": 57, "Zn": 12}, "density_g_per_cm3": 6.161, "youngs_modulus_gpa": 96.899, "mean_coordination": 4.857, "mean_bond_length_angstrom": 2.051, "formation_energy_ev_per_atom": -1.767, "bulk_modulus_gpa": 94.427, "shear_modulus_gpa": 36.456, "failures": [], "structure_from_the_learned_potential": {"cubic_cell_side_angstrom": 10.88, "positions_angstrom": {"Ga": [[2.669, 7.399, 10.667], [7.638, 8.511, 8.513], [4.165, 1.514, 1.381], [8.311, 5.66, 8.551], [9.626, 1.517, 1.541], [1.742, 3.146, 0.783], [7.28, 3.676, 0.317], [5.243, 4.169, 3.424], [10.125, 9.384, 0.217]], "In": [[10.781, 10.295, 4.055], [10.798, 7.173, 2.309], [8.947, 7.544, 5.456], [7.432, 10.762, 5.342], [6.333, 8.469, 3.373], [9.919, 10.564, 7.407], [2.402, 9.841, 8.923], [10.805, 4.993, 6.683], [1.65, 1.908, 6.929], [8.327, 2.613, 7.823], [3.13, 6.978, 3.369], [2.035, 9.732, 1.762], [3.418, 9.961, 5.093], [5.456, 9.461, 0.323], [10.286, 4.673, 10.685], [4.597, 2.318, 9.264], [5.668, 10.491, 7.877], [3.605, 4.807, 6.378], [2.816, 2.239, 3.996], [8.491, 5.047, 3.09], [10.052, 2.401, 5.112]], "O": [[0.937, 10.237, 10.783], [5.369, 5.473, 7.255], [3.179, 3.258, 8.007], [5.622, 0.583, 0.765], [10.253, 5.025, 1.846], [5.548, 3.694, 10.613], [9.079, 0.057, 0.542], [7.737, 10.1, 7.355], [9.32, 1.115, 8.89], [8.198, 1.728, 5.869], [3.909, 6.122, 10.103], [1.493, 4.662, 10.637], [9.71, 7.553, 0.45], [8.458, 3.959, 9.803], [2.695, 9.122, 6.913], [7.269, 5.231, 1.33], [1.769, 9.413, 3.924], [10.538, 3.034, 7.263], [1.057, 0.465, 8.323], [2.954, 0.65, 2.45], [8.144, 4.552, 7.093], [8.258, 7.186, 7.379], [6.382, 7.996, 1.386], [10.821, 7.123, 6.466], [1.644, 7.839, 9.233], [9.286, 9.579, 5.313], [6.74, 7.358, 5.072], [0.003, 2.429, 0.41], [10.215, 1.32, 3.241], [5.446, 10.056, 5.802], [7.11, 10.462, 3.332], [10.747, 9.333, 2.141], [8.002, 2.454, 1.544], [1.189, 6.371, 3.822], [7.225, 6.721, 9.64], [0.129, 0.62, 5.833], [4.475, 5.564, 2.483], [4.268, 8.774, 3.36], [9.878, 4.451, 4.632], [3.148, 2.231, 0.035], [5.61, 8.315, 8.039], [9.652, 9.089, 9.023], [1.913, 5.557, 7.332], [1.32, 3.232, 5.201], [3.1, 1.053, 5.637], [3.615, 6.824, 5.453], [6.536, 1.62, 8.669], [10.18, 5.697, 8.844], [4.111, 3.723, 4.774], [6.903, 9.704, 9.787], [6.857, 4.46, 4.212], [5.174, 2.482, 2.621], [4.043, 0.3, 8.881], [8.952, 7.088, 3.427], [2.016, 3.476, 2.516], [2.008, 7.5, 1.491], [3.473, 9.126, 10.868]], "Zn": [[5.188, 7.751, 6.243], [6.761, 5.29, 5.931], [6.721, 1.166, 2.35], [7.849, 7.022, 0.613], [4.953, 5.287, 0.69], [10.726, 7.536, 8.551], [7.806, 0.505, 9.951], [0.761, 4.519, 3.58], [5.374, 6.559, 8.857], [1.921, 7.437, 6.457], [0.145, 1.023, 9.921], [2.472, 4.857, 9.045]]}}, "structure_relaxed_by_dft": {"cubic_cell_side_angstrom": 10.847, "positions_angstrom": {"Ga": [[2.654, 7.351, 10.643], [7.616, 8.482, 8.492], [4.153, 1.51, 1.362], [8.275, 5.631, 8.518], [9.612, 1.532, 1.537], [1.754, 3.174, 0.779], [7.238, 3.644, 0.309], [5.228, 4.16, 3.407], [10.081, 9.367, 0.21]], "In": [[10.758, 10.26, 4.046], [10.754, 7.15, 2.303], [8.928, 7.498, 5.425], [7.413, 10.707, 5.314], [6.329, 8.397, 3.343], [9.886, 10.536, 7.39], [2.391, 9.812, 8.9], [10.779, 4.979, 6.675], [1.658, 1.901, 6.922], [8.299, 2.601, 7.801], [3.106, 6.97, 3.361], [2.031, 9.705, 1.747], [3.415, 9.927, 5.063], [5.429, 9.427, 0.321], [10.254, 4.661, 10.642], [4.578, 2.319, 9.234], [5.65, 10.461, 7.856], [3.578, 4.793, 6.353], [2.826, 2.234, 3.987], [8.463, 4.999, 3.065], [10.031, 2.399, 5.103]], "O": [[0.929, 10.221, 10.753], [5.346, 5.43, 7.244], [3.157, 3.249, 7.981], [5.623, 0.587, 0.741], [10.21, 5.002, 1.838], [5.503, 3.679, 10.595], [9.027, 0.07, 0.562], [7.717, 10.064, 7.327], [9.282, 1.108, 8.87], [8.188, 1.699, 5.85], [3.919, 6.098, 10.091], [1.495, 4.703, 10.62], [9.69, 7.519, 0.432], [8.426, 3.936, 9.768], [2.698, 9.105, 6.893], [7.206, 5.218, 1.315], [1.769, 9.356, 3.91], [10.512, 3.016, 7.258], [1.048, 0.457, 8.296], [2.945, 0.643, 2.45], [8.119, 4.525, 7.052], [8.24, 7.16, 7.349], [6.328, 7.923, 1.356], [10.79, 7.11, 6.445], [1.64, 7.812, 9.202], [9.26, 9.534, 5.289], [6.72, 7.315, 5.062], [0.006, 2.455, 0.398], [10.211, 1.33, 3.235], [5.429, 10.012, 5.78], [7.084, 10.402, 3.306], [10.698, 9.307, 2.138], [7.991, 2.48, 1.578], [1.167, 6.367, 3.83], [7.196, 6.699, 9.611], [0.139, 0.614, 5.813], [4.457, 5.569, 2.491], [4.268, 8.753, 3.33], [9.846, 4.449, 4.63], [3.111, 2.202, 0.013], [5.585, 8.295, 8.018], [9.621, 9.063, 9.004], [1.907, 5.553, 7.32], [1.341, 3.25, 5.206], [3.099, 1.042, 5.623], [3.605, 6.809, 5.434], [6.51, 1.624, 8.64], [10.15, 5.671, 8.809], [4.126, 3.694, 4.778], [6.882, 9.675, 9.769], [6.849, 4.43, 4.195], [5.161, 2.473, 2.603], [4.025, 0.304, 8.859], [8.884, 7.061, 3.387], [2.013, 3.471, 2.522], [1.982, 7.472, 1.496], [3.449, 9.096, 10.842]], "Zn": [[5.164, 7.749, 6.217], [6.729, 5.279, 5.908], [6.712, 1.152, 2.342], [7.84, 7.001, 0.609], [5.054, 5.365, 0.708], [10.699, 7.513, 8.522], [7.758, 0.522, 9.94], [0.765, 4.513, 3.584], [5.345, 6.538, 8.823], [1.916, 7.423, 6.434], [0.145, 1.04, 9.888], [2.486, 4.853, 9.028]]}}, "run_times": ["melt and quench on the learned potential PET-MAD-S 1.6 (with VASP's single points, to correct its pressure), 6 runs (99 to 104 atoms): 2,893 to 6,132 s each on 16 vCPUs (AMD EPYC, Intel Xeon).", "r²SCAN+rVV10 relaxation in VASP, 6 runs (99 to 104 atoms): 1,345 to 5,177 s each on 16 vCPUs (AMD EPYC, Intel Xeon).", "r²SCAN response to a field in VASP, 4 runs (99 to 104 atoms): 1,340 to 3,200 s each on 16 vCPUs (AMD EPYC, Intel Xeon).", "r²SCAN+rVV10 force constants in VASP, 4 runs (99 to 104 atoms): 1,544 to 3,530 s each on 16 vCPUs (AMD EPYC, Intel Xeon).", "r²SCAN+rVV10 elastic constants in VASP, 6 runs (99 to 104 atoms): 2,815 to 4,278 s each on 16 vCPUs (AMD EPYC, Intel Xeon).", "HSE06 levels in VASP, 4 runs (99 to 104 atoms): 368 to 558 s each on 16 vCPUs (AMD EPYC, Intel Xeon).", "r²SCAN optical spectrum in VASP, 4 runs (99 to 104 atoms): 2,099 to 2,858 s each on 16 vCPUs (AMD EPYC)."]}